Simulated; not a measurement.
{"formula": "SrPbO3", "space_group": "Pnma", "property": "relaxed structure and ground state", "method": {"name": "r²SCAN0", "program": "dft", "in_general": "The crystal is relaxed with density functional theory in a plane-wave PAW code, using r²SCAN0, a hybrid of r²SCAN with a quarter of exact exchange, with spin. DFT starts from a learned potential's guess (PET-MAD or PET-OMat) where that lies near the starting structure, and from the starting structure too where the guess goes far. A few collinear magnetic orders are tried wherever a moment survives, and the relaxation keeps the starting symmetry unless such an order lowers it. All this is at 0 K, for perfectly ordered crystals, without zero-point energy, spin–orbit coupling, a Hubbard U or long-range dispersion forces. Here r²SCAN relaxes each crystal first and searches its magnetic orders. r²SCAN0 then relaxes it again on a coarser k-mesh, and its energy is corrected to the usual mesh by the change that r²SCAN shows between the two. In HSE06, where we tested it, that leaves an error of about 2 meV per atom in an insulator, and up to 20 in a metal. Where both functionals give a crystal no moments and a gap of over 0.15 eV, and r²SCAN shows that the coarser mesh displaces its structure, that is corrected in the same way."}, "values": {"volume_Å3_per_atom": 14.29, "density_g_per_cm3": 7.97, "formation_energy_eV_per_atom": -1.884, "band_gap_eV": 2.31, "least_direct_gap_eV": 2.31, "magnetic_order": "none"}, "structure": {"cell": {"a": 5.929, "b": 8.277, "c": 5.823}, "sites": [["Sr", "4c", 0.0448, 0.25, 0.4889], ["Pb", "4a", 0, 0, 0], ["O", "4c", 0.4683, 0.25, 0.591], ["O", "8d", 0.2069, 0.5481, 0.7045]], "relaxed_in": "r²SCAN0", "starting_structure": "a measured one from the Crystallography Open Database", "before_relaxation": {"space_group": "Pnma", "cell": {"a": 5.964, "b": 8.32, "c": 5.86}, "sites": [["Sr", "4c", 0.0453, 0.25, 0.4879], ["Pb", "4a", 0, 0, 0], ["O", "4c", 0.4654, 0.25, 0.6129], ["O", "8d", 0.204, 0.553, 0.7046]]}}, "measured": ["Measured at an unlisted temperature: a = 5.964 Å, b = 8.320 Å and c = 5.860 Å (Zeitschrift für Naturforschung B 30, 277, 1975; COD 2002889). The relaxed volume is 1.7% smaller. In the measured cell, the relaxed fractional coordinates put every atom within 0.13 Å of its measured place."], "notes_on_the_results": {"notes": ["Relaxed SrPbO₃: space group Pnma, 20 atoms in the primitive cell, 14.29 Å³ per atom, 7.97 g/cm³", "Neighbours: Sr has 8 O at 2.49 to 2.93 Å [2 more O at 3.41 to 3.47 Å]. Pb has 6 O (4 at 2.14 and 2 at 2.15 Å) [PbO₆ octahedron]. O1 has 2 Pb at 2.14 Å (150° apart) and 2 Sr at 2.49 and 2.58 Å. O2 has 2 Pb at 2.14 and 2.15 Å (151° apart) and 3 Sr (1 at 2.51, 1 at 2.78 and 1 at 2.93 Å). The shortest Sr–Pb distance is 3.40 Å.", "Formation energy: −1.884 eV per atom, from fcc Sr (space group Fm-3m, ferromagnetic in the lowest state that our search found in r²SCAN0, unlike the real metal), fcc Pb (space group Fm-3m) and O₂ molecules.", "Magnetism: no moments.", "r²SCAN had relaxed the crystal to 14.76 Å³ per atom.", "Band gap (r²SCAN0): 2.31 eV, direct, at Γ. On this structure r²SCAN's gap is 1.03 eV, and direct."]}, "run_times": {"this_calculation": ["r²SCAN single point, 3 runs (20 atoms): from 10 s (24 k-points) to 21 s (144 k-points) on 4 vCPUs (Intel Xeon), summing to 50 s.", "r²SCAN single point (20 atoms, 192 k-points): 25 s on 16 vCPUs (Intel Xeon).", "r²SCAN relaxation (20 atoms, 36 k-points, 5 steps): 5 s on 16 vCPUs (AMD EPYC).", "r²SCAN0 relaxation (20 atoms, 24 k-points, 5 steps): 40 s on 16 vCPUs (AMD EPYC).", "r²SCAN single point with band energies (20 atoms, 36 k-points, bands at 72 k-points): 8 s on 16 vCPUs (AMD EPYC).", "r²SCAN single point with band energies (20 atoms, 36 k-points, bands at 18 k-points): 16 s on 4 vCPUs (Intel Xeon).", "r²SCAN0 single point with band energies (20 atoms, 64 k-points, bands at 2 k-points): 74 s on 16 vCPUs (AMD EPYC).", "Together these used 45 vCPU-minutes."]}}